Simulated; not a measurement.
{"formula": "Mn2RuIr9", "space_group": "P4/mmm", "property": "altermagnetism and spin splitting", "method": {"name": "r²SCAN", "program": "dft", "known_error": "Its classing of a given order agreed with a second analysis for all 137 antiferromagnets in our tests, so it is as sure as the calculated order and structure."}, "notes": ["In the calculated order, spins are opposed in all of the Mn–Mn pairs at 3.78 Å and in none at 3.82 Å. The real crystal's pattern can be another.", "The values leave out spin–orbit coupling.", "The remaining notes are on the crystal's structure and ground state.", "r²SCAN can give a metal moments that are too large, or that the real one lacks, and can choose the wrong order."], "values": {"is_altermagnet": false, "largest_spin_moment_within_a_sphere_μB": 3.46}, "structure": {"cell": {"a": 3.819, "c": 11.497}, "sites": [["Mn", "2g", 0, 0, 0.3354], ["Ru", "1a", 0, 0, 0], ["Ir", "1c", 0.5, 0.5, 0], ["Ir", "2e", 0, 0.5, 0.5], ["Ir", "2h", 0.5, 0.5, 0.333], ["Ir", "4i", 0, 0.5, 0.165]], "relaxed_in": "r²SCAN", "starting_structure": "a calculated one from the Alexandria database"}, "ground_state": {"method": "r²SCAN", "program": "dft", "energy_above_hull_meV_per_atom": 4, "magnetic_order": "antiferromagnetic"}, "notes_on_the_results": {"notes": ["It isn't an altermagnet, since an inversion takes one spin's atoms to the other's, which makes the two spins' bands the same at every k-point. None of the orders that were searched is one."]}}